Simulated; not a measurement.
{"formula": "SrMgSe2", "space_group": "R-3m", "property": "lattice thermal conductivity", "of": {"temperature_K": 300}, "method": {"name": "the phonons' Boltzmann equation with three-phonon, four-phonon and isotope scattering, and wave-like tunnelling between branches, on forces from r²SCAN+rVV10", "program": "The DFT code, phono3py 4.13 and FourPhonon 1.3, with our own scripts for the force constants", "known_error": "In our test of r²SCAN near 300 K on 44 crystals that are bonded in three dimensions, it lay typically 13% above single crystals' measured values and 50% above polycrystals', and one in ten was off by a factor of 2."}, "notes": ["Sr and Mg are ordered here on sites with like surroundings, over which a real sample may mix them at random. The conductivity is the ordered model's. Scattering by disorder is left out, so the disordered alloy's may be several times lower, above all where it mixes unlike masses.", "The conductivity is a mean over directions, for the perfect lattice as it is at 0 K, whether or not that survives to this temperature.", "The force constants were fitted to the forces in 108 randomly displaced supercells, with Born charges found by perturbation theory with r²SCAN.", "The strongest bonds set the cubic forces' share, which says little of a loosely held atom.", "The carriers' medians are weighted by the heat that each mode carries, and that of the free path needn't be the product of the other two. These medians follow whichever modes still carry the heat, so more scattering can raise them.", "Branches are counted from the lowest at each wavevector.", "The phonons' mesh has 3,249 wavevectors, and a listed mode's share of the heat is that of all its equivalent wavevectors together. The modes nearest Γ also stand for the longer waves that the mesh misses, so their shares, and those of the lowest frequencies, depend on the mesh.", "Tunnelling between branches is in the conductivity, and is left out of the shares of the heat and of the medians.", "Wavevectors q are in the reciprocal axes of the conventional cell.", "The remaining notes are on the crystal's structure and ground state.", "The gap in r²SCAN+rVV10 is typically 20 to 30% too narrow, by our tests."], "structure": {"cell": {"a": 4.136, "c": 20.3}, "sites": [["Sr", "3a", 0, 0, 0], ["Mg", "3b", 0, 0, 0.5], ["Se", "6c", 0, 0, 0.2391]], "relaxed_in": "r²SCAN+rVV10", "starting_structure": "a calculated one from the Alexandria database"}, "values": {"conductivity_W_per_m_K": 3.8, "conductivity_by_axis_W_per_m_K": {"a": 3.3, "b": 3.3, "c": 4.9}, "isotopically_pure_conductivity_W_per_m_K": 3.9, "conductivity_in_100_nm_grains_W_per_m_K": 3.0, "conductivity_by_axis_within_one_100_nm_grain_W_per_m_K": {"a": 2.7, "b": 2.7, "c": 3.7}, "frequency_below_which_heat_is_carried_in_100_nm_grains_cm-1": {"50%": 87, "90%": 147}, "percent_of_heat_by_the_lowest_three_branches_in_100_nm_grains": 59, "lattice_thermal_diffusivity_mm2_per_s": 2.4, "isochoric_heat_capacity_MJ_per_m3_K": 1.58, "heat_carriers": {"median_free_path_nm": 11, "median_speed_km_per_s": 2.2, "median_lifetime_ps": 5.2, "percent_of_heat_capacity_that_carries_half_the_heat": 4.7}, "frequency_below_which_heat_is_carried_cm-1": {"50%": 77, "90%": 141}, "percent_of_heat_by_frequency_cm-1": {"0 to 20": 7, "20 to 40": 17, "40 to 60": 14, "60 to 80": 15, "80 to 100": 11, "100 to 120": 11, "120 to 140": 15, "140 to 160": 6, "over 160": 5}, "percent_of_heat_by_branch": {"1": 23, "2": 20, "3": 23, "4": 7, "5": 11, "6": 7, "7 to 12": 9}, "modes_that_carry_the_most_heat": [{"branch": 3, "at": "q = (0, 0, 1/3)", "equivalent_wavevectors": 2, "frequency_cm-1": 26, "speed_km_per_s": 4.7, "lifetime_ps": 100, "percent_of_heat": 3.5}, {"branch": 2, "at": "q = (1/19, 0, 1/3)", "equivalent_wavevectors": 6, "frequency_cm-1": 19, "speed_km_per_s": 2.6, "lifetime_ps": 95, "percent_of_heat": 2.1}, {"branch": 3, "at": "q = (1/19, 0, 0)", "equivalent_wavevectors": 6, "frequency_cm-1": 22, "speed_km_per_s": 4.5, "lifetime_ps": 29, "percent_of_heat": 2.1}, {"branch": 1, "at": "q = (0, 1/19, 1/3)", "equivalent_wavevectors": 6, "frequency_cm-1": 19, "speed_km_per_s": 2.6, "lifetime_ps": 91, "percent_of_heat": 2.0}, {"branch": 3, "at": "q = (0, 1/19, 1/3)", "equivalent_wavevectors": 6, "frequency_cm-1": 35, "speed_km_per_s": 4.6, "lifetime_ps": 20, "percent_of_heat": 1.4}, {"branch": 1, "at": "q = (1/19, 1/19, 2/3)", "equivalent_wavevectors": 12, "frequency_cm-1": 36, "speed_km_per_s": 2.4, "lifetime_ps": 45, "percent_of_heat": 1.3}, {"branch": 2, "at": "q = (2/19, 0, 1/3)", "equivalent_wavevectors": 6, "frequency_cm-1": 29, "speed_km_per_s": 2.4, "lifetime_ps": 86, "percent_of_heat": 1.2}, {"branch": 1, "at": "q = (1/19, 0, 0)", "equivalent_wavevectors": 6, "frequency_cm-1": 12, "speed_km_per_s": 2.5, "lifetime_ps": 39, "percent_of_heat": 0.8}], "heat_capacity_weighted_anharmonic_linewidth_percent_of_frequency": 2.7, "cubic_forces_at_classical_thermal_displacements_percent_of_harmonic": 19, "four_phonon_percent_of_heat_carrying_phonons_scattering": 12, "tunnelling_percent_of_conductivity": 4}, "ground_state": {"method": "r²SCAN+rVV10", "program": "dft", "energy_above_hull_meV_per_atom": 56, "magnetic_order": "none"}, "notes_on_the_results": {"notes": ["The conductivity would be 15% higher without four-phonon scattering, and unchanged in the relaxation-time approximation.", "Our own correction for the longest sound waves, which phono3py's mesh samples poorly, gives 6% of the conductivity.", "The grains' walls are taken to scatter every phonon. The conductivity in grains includes 0.16 W/(m K) of tunnelling, which was calculated again with the walls' scattering added to the modes' widths. The values by axis within one grain include tunnelling.", "Tunnelling isn't calculated again for the mean values without four-phonon scattering and with one isotope of each element, but is held at 0.16 W/(m K).", "By the fitted force constants, the lowest optical mode at Γ is 118 cm⁻¹, moving the atoms mostly perpendicular to c, with 100% of its kinetic energy on Se; and the lowest mode of the waves that double the cell, at q = (0, 0, 3/2), is 58 cm⁻¹, moving the atoms mostly perpendicular to c, with 53% of its kinetic energy on Sr and 47% on Se. A mode can be low because its atoms are heavy, so these shares needn't show which atom is held most loosely.", "A separate calculation of its harmonic spectrum, by frozen waves, found no imaginary mode at its own wavevectors."]}, "run_times": {"this_property": ["Drawing of randomly displaced supercells: 1 s on 4 vCPUs (AMD EPYC).", "r²SCAN+rVV10 single point, 54 runs: from 5 s (24 atoms, 18 k-points) to 36 s (28 atoms, 12 k-points) on 16 vCPUs, summing to 10 min.", "r²SCAN+rVV10 single point, 58 runs: from 5 s (16 atoms, 2×2×2 k-mesh) to 31 s (24 atoms, 12 k-points) on 4 vCPUs, summing to 12 min.", "r²SCAN DFPT permittivity and Born charges with their ground state (4 atoms, 108 k-points, further k-points of its own for the field's response): 14 s on 4 vCPUs (AMD EPYC).", "phono3py and FourPhonon, phonon Boltzmann transport with three-phonon scattering and randomly sampled four-phonon processes, after a fit of force constants to given forces (4 atoms, 3,249 three-phonon q-points): 3.0 min on 16 vCPUs (AMD EPYC).", "Together these used 4.3 vCPU-hours."]}}